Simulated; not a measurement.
{"series": "Cr adatoms at steps of Os", "what_changes": "the step", "about": "These values are gathered from the members' own records, and the series may have further members that aren't given here. A pair of members is compared in the methods that have both. The methods disagree on it if two put it in opposite orders, each by more than any stated margin, and it's otherwise too close to tell if one is within that margin. Signs are counted likewise. A percentage is null where the mean size is within the margin. Agreement between methods doesn't show that they're right.", "quantities": [{"quantity": "barrier for hopping along the step's foot, in eV", "methods_and_checks": ["Plane-wave PAW in the DFT code. Sites and paths were searched on a learned potential that was corrected to each member's first method, and were converged in every semilocal one, while any hybrid's values are single points. The steps lie only four to six rows apart, and wider terraces weren't tried. That, the slab's thinness and its k-mesh can each move a small value by a large part of itself. A barrier for hopping is the highest saddle on the lowest route that was found from the adatom's lowest site to a copy of it, less that site's energy. Against 5 measured barriers along steps, r²SCAN+rVV10's median error is 35% (0.27 eV), and against 10 measured Ehrlich–Schwoebel barriers it is 0.15 eV (120% of their mean size), with 0.68 eV the worst. PBEsol's are 39% and 136%, and RPBE's 30% and 98%. Always guessing the median measured value would err by 18% and 0.05 eV (44%), so both miss our marks. It was noticed afterwards that one measured descent probably counts from a trap at the step's brink. Counted so, r²SCAN+rVV10's median error falls to 0.10 eV (85%), which still misses. Real steps have kinks, at which descent can be easier."], "members": [{"member": "a B step (with a triangular microfacet) of Os(0001)", "note": "Its own record lists a doubt.", "r²SCAN+rVV10": 0.239, "PBEsol": 0.268, "RPBE": 0.219}, {"member": "an A step (with a square microfacet) of Os(0001)", "note": "Its own record lists a doubt.", "r²SCAN+rVV10": 0.642, "PBEsol": 0.9, "RPBE": 0.682}], "agreement": {"margin": 0.02, "all methods": {"on_each_member's_sign": {"agree": 2, "disagree": 0}, "on_each_pair's_order": {"agree": 1, "disagree": 0}}, "PBEsol against r²SCAN+rVV10": {"on_each_member's_sign": {"agree": 2, "disagree": 0}, "on_each_pair's_order": {"agree": 1, "disagree": 0}, "mean_difference": 0.144, "mean_absolute_difference_as_percent_of_the_mean_size": 32.6, "mean_absolute_difference_in_changes_between_members_as_percent_of_their_mean_size": 56.8}, "RPBE against r²SCAN+rVV10": {"on_each_member's_sign": {"agree": 2, "disagree": 0}, "on_each_pair's_order": {"agree": 1, "disagree": 0}, "mean_difference": 0.01, "mean_absolute_difference_as_percent_of_the_mean_size": 6.8, "mean_absolute_difference_in_changes_between_members_as_percent_of_their_mean_size": 14.9}}}, {"quantity": "Ehrlich–Schwoebel barrier, by a hop, in eV", "methods_and_checks": ["Plane-wave PAW in the DFT code. Sites and paths were searched on a learned potential that was corrected to each member's first method, and were converged in every semilocal one, while any hybrid's values are single points. The steps lie only four to six rows apart, and wider terraces weren't tried. That, the slab's thinness and its k-mesh can each move a small value by a large part of itself. An Ehrlich–Schwoebel barrier is the descent's saddle less that of the terrace's hop. Against 5 measured barriers along steps, r²SCAN+rVV10's median error is 35% (0.27 eV), and against 10 measured Ehrlich–Schwoebel barriers it is 0.15 eV (120% of their mean size), with 0.68 eV the worst. PBEsol's are 39% and 136%, and RPBE's 30% and 98%. Always guessing the median measured value would err by 18% and 0.05 eV (44%), so both miss our marks. It was noticed afterwards that one measured descent probably counts from a trap at the step's brink. Counted so, r²SCAN+rVV10's median error falls to 0.10 eV (85%), which still misses. Real steps have kinks, at which descent can be easier."], "members": [{"member": "a B step (with a triangular microfacet) of Os(0001)", "note": "Its own record lists a doubt.", "r²SCAN+rVV10": 0.424, "RPBE": 0.274}, {"member": "an A step (with a square microfacet) of Os(0001)", "note": "Its own record lists a doubt."}]}, {"quantity": "energy at the step's foot, from the terrace, in eV", "methods_and_checks": ["Plane-wave PAW in the DFT code. Sites and paths were searched on a learned potential that was corrected to each member's first method, and were converged in every semilocal one, while any hybrid's values are single points. The steps lie only four to six rows apart, and wider terraces weren't tried. That, the slab's thinness and its k-mesh can each move a small value by a large part of itself. It is negative where the step's foot binds the adatom more strongly than the terrace does. It wasn't checked against measurements."], "members": [{"member": "a B step (with a triangular microfacet) of Os(0001)", "note": "Its own record lists a doubt.", "r²SCAN+rVV10": -0.467}, {"member": "an A step (with a square microfacet) of Os(0001)", "note": "Its own record lists a doubt."}]}, {"quantity": "adsorption energy at the step's foot, in eV", "methods_and_checks": ["Plane-wave PAW in the DFT code. Sites and paths were searched on a learned potential that was corrected to each member's first method, and were converged in every semilocal one, while any hybrid's values are single points. The steps lie only four to six rows apart, and wider terraces weren't tried. That, the slab's thinness and its k-mesh can each move a small value by a large part of itself. An adsorption energy is from the clean slab and the free atom, and is negative where the atom binds. Against 26 measured adsorption energies of metal atoms, nearly all on metals, r²SCAN+rVV10's median error is 26% (0.53 eV; always guessing the measured median gives 15%), and it binds too strongly in 21. That misses our mark of 10%."], "members": [{"member": "a B step (with a triangular microfacet) of Os(0001)", "note": "Its own record lists a doubt.", "r²SCAN+rVV10": -3.812, "PBEsol": -4.293, "RPBE": -3.323}, {"member": "an A step (with a square microfacet) of Os(0001)", "note": "Its own record lists a doubt.", "r²SCAN+rVV10": -4.449, "PBEsol": -5.005, "RPBE": -3.943}], "agreement": {"margin": 0.02, "all methods": {"on_each_member's_sign": {"agree": 2, "disagree": 0}, "on_each_pair's_order": {"agree": 1, "disagree": 0}}, "PBEsol against r²SCAN+rVV10": {"on_each_member's_sign": {"agree": 2, "disagree": 0}, "on_each_pair's_order": {"agree": 1, "disagree": 0}, "mean_difference": -0.519, "mean_absolute_difference_as_percent_of_the_mean_size": 12.6, "mean_absolute_difference_in_changes_between_members_as_percent_of_their_mean_size": 11.8}, "RPBE against r²SCAN+rVV10": {"on_each_member's_sign": {"agree": 2, "disagree": 0}, "on_each_pair's_order": {"agree": 1, "disagree": 0}, "mean_difference": 0.497, "mean_absolute_difference_as_percent_of_the_mean_size": 12.0, "mean_absolute_difference_in_changes_between_members_as_percent_of_their_mean_size": 2.7}}}]}